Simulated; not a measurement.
{"formula": "FrY(BH4)4", "space_group": "I4_1/a", "property": "band gap", "method": {"name": "HSE06, without phonons or spin–orbit coupling, but for the values that name the coupling", "program": "dft"}, "notes": ["HSE06's band edges were sought on its k-mesh, at points where the ground state's bands lie at or near their edges, and where its own levels pointed to a narrower gap. So a place that symmetry doesn't fix is usually taken from those bands, and is only rough.", "The change that spin–orbit coupling makes to the gap is from HSE06 made self-consistent with it.", "Coordinates of k are in the reciprocal axes of the conventional cell.", "The remaining notes are on the crystal's structure and ground state.", "Nearly all the compounds of Fr from which the hull is built are copies of like elements' compounds, so a missing competing phase is likelier than usual."], "structure": {"origin_choice": 2, "cell": {"a": 7.598, "c": 19.006}, "sites": [["Fr", "4a", 0, 0.25, 0.125], ["Y", "4b", 0, 0.25, 0.625], ["B", "16f", 0.1091, -0.0015, 0.6954], ["H", "16f", 0.0458, 0.4681, 0.7091], ["H", "16f", 0.1156, 0.4678, 0.3684], ["H", "16f", 0.1159, 0.4446, 0.5444], ["H", "16f", 0.1277, 0.0849, 0.9792]], "relaxed_in": "r²SCAN", "starting_structure": "a guess, made by putting other elements into another crystal's structure, with its cell estimated from like compounds, by learned potentials and a fit to DFT's volumes"}, "values": {"band_gap_eV": 7.44, "gap_type": "indirect, but nearly direct", "valence_top_at": "near k = (0.22, 0.08, 0)", "conduction_bottom_at": "zone-boundary point k = (0, 0, 1)", "least_direct_gap_eV": 7.46, "least_direct_gap_at": "zone-boundary point k = (0, 0, 1)", "band_gap_with_spin_orbit_eV": 7.43, "least_direct_gap_with_spin_orbit_eV": 7.45}, "ground_state": {"method": "r²SCAN", "program": "dft", "energy_above_hull_meV_per_atom": 0, "band_gap_eV": 6.59, "band_gap_with_spin_orbit_eV": 6.59, "magnetic_order": "none"}, "notes_on_the_results": {"on_the_method": {"known_error": "In our tests on 19 crystals other than halides to which it gave over 6 eV, HSE06 missed the measured gap, mostly an edge of absorption, by 0.65 eV on average, and was usually too narrow."}}, "run_times": {"this_property": ["HSE06 single point with band energies, 2 runs (44 atoms, 9 k-points): 12 s (bands at 3 k-points) and 26 s (bands at 5 k-points) on 16 vCPUs.", "HSE06+SOC single point with band energies (44 atoms, 9 k-points, bands at 3 k-points): 12 min on 32 vCPUs (Intel Xeon).", "Together these used 6.3 vCPU-hours."]}}